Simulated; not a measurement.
{"formula": "Li4FeTaO6", "space_group": "C2", "property": "refractive index and optical absorption", "method": {"name": "r²SCAN+U by independent particles, moved to HSE06's gap, without excitons, local fields, phonons or spin–orbit coupling", "program": "dft", "known_error": "We have no test on magnets, and in our tests on 54 other crystals with direct gaps over 1.2 eV, it missed the refractive index measured below the gap by 3% on average."}, "notes": ["In a magnet one shift for all transitions is crude, and those within an ion's own shell, which colour many such crystals, are missing.", "The onsets share the error of HSE06's gap. In our tests on 44 magnetic insulators of 3d metals, HSE06 missed the measured gap, mostly an edge of absorption, by 0.7 eV on average, and was usually too wide.", "The remaining notes are on the crystal's structure and ground state.", "In our tests on oxides, the gap in r²SCAN with a U missed measured ones by 0.5 eV on average, and was about as often too wide as too narrow.", "r²SCAN+U can choose the wrong magnetic order, or give one to a crystal that really has none."], "values": {"refractive_index_at_long_wavelengths": 1.97, "electronic_permittivity": 3.9, "refractive_index_at_589_nm": 2.02, "refractive_index_at_589_nm_by_polarisation": {"perpendicular to the ab plane": 1.96, "at 3° from b": 2.05, "at 3° from a": 2.06}, "birefringence_at_long_wavelengths": 0.093, "birefringence_at_589_nm": 0.106, "abbe_number": 28, "onset_of_direct_absorption_at_1_per_μm_eV": 3.97, "onset_above_band_gap_eV": 0.11, "onset_of_direct_absorption_at_10_per_μm_eV": 4.76, "direct_absorption_at_589_nm_per_μm": 0, "efficiency_of_an_ideal_solar_cell_0.5_μm_thick_by_direct_absorption_percent": 0.0}, "structure": {"cell": {"a": 5.157, "b": 8.901, "c": 5.132, "beta": 109.81}, "sites": [["Li", "2a", 0, 0, 0], ["Li", "2a", 0, 0.317, 0], ["Li", "2a", 0, 0.6715, 0], ["Li", "2b", 0, 0.1607, 0.5], ["Fe", "2b", 0, 0.8293, 0.5], ["Ta", "2b", 0, 0.4944, 0.5], ["O", "4c", 0.2252, 0.6586, 0.7355], ["O", "4c", 0.2421, 0.4869, 0.2707], ["O", "4c", 0.2505, 0.839, 0.2675]], "relaxed_in": "r²SCAN+U (U = 2.5 eV on Fe)", "starting_structure": "a calculated one from the Open Quantum Materials Database"}, "ground_state": {"method": "r²SCAN+U", "program": "dft", "energy_above_hull_meV_per_atom": 18, "magnetic_order": "antiferromagnetic"}, "notes_on_the_results": {"notes": ["Every transition is moved up by 1.06 eV, which makes the least direct gap 3.93 eV, as in HSE06. The band gap in HSE06 is 3.86 eV, and without phonons nothing is absorbed between the two.", "The transition across r²SCAN+U's least direct gap is forbidden or nearly so: its Kane energy 2|p|²/m is under 0.01 eV. No transition at that point up to 3.0 eV higher has a mean Kane energy of 1 eV.", "Some polarisation reaches 1 per μm at 3.95 eV, and at 4.03 eV all of them do, a spread of 0.09 eV. The first polarisation lies at 21° from a and the last at 24° from c, 86° apart.", "Up to 11 eV, the mean ε₂, smoothed by 0.1 eV, has peaks of 0.43 at 4.1 eV, 2.2 at 5.0 eV, 4.4 at 5.9 eV and 4.6 at 7.0 eV."]}, "run_times": {"this_property": ["HSE06 single point with band energies (24 atoms, 32 k-points, bands at 5 k-points, spin-polarised): 2.7 min on 16 vCPUs (Intel Xeon).", "r²SCAN+U single point with independent-particle optics (24 atoms, 180 k-points, 90-point k-mesh for the optics, 153 bands, k·p interpolation between the k-points, spin-polarised): 1.9 min on 16 vCPUs (AMD EPYC).", "r²SCAN+U single point with independent-particle optics (24 atoms, 180 k-points, 1 k-point for the optics, 54 empty bands, spin-polarised): 90 s on 16 vCPUs (AMD EPYC).", "Together these used 98 vCPU-minutes."]}}